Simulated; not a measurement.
{"formula": "Mg3As2", "space_group": "R-3c", "property": "relaxed structure and formation energy", "method": {"name": "r²SCAN", "program": "dft", "known_error": "On compounds other than oxides and halides in our tests, it missed measured formation enthalpies by 0.06 eV per atom and volumes by 1.6% on average. Its competing phases and elements may have used any of our builds. Put on one zero, their energies agreed within 0.13 meV per atom in nine of ten, but about one magnetic run in fifty ended in another state."}, "notes": ["A learned potential took the relaxation's first steps, and DFT finished it. No distortion of lower symmetry was looked for, except any that an order of spins or orbitals brings, so the crystal may be unstable against one.", "The hull is built from a list of measured and predicted phases of these elements, in the same method. Most of those were relaxed by a learned potential and then loosely by DFT, which in a few left the potential's cell as it was.", "The formation energy is relative to hcp Mg and black As (not its usual form).", "The gap in r²SCAN is typically 20 to 30% too narrow, by our tests."], "values": {"formation_energy_eV_per_atom": -0.725, "energy_above_hull_meV_per_atom": 69, "cohesive_energy_eV_per_atom": 2.9, "band_gap_eV": 1.39, "gap_is_direct": true, "least_direct_gap_eV": 1.39, "density_g_per_cm3": 3.28, "volume_Å3_per_atom": 22.53, "magnetic_order": "none", "dimensions_of_bonding": 3, "is_polar": false, "nearest_neighbours_Å": {"Mg–As": 2.62}, "neighbours": {"Mg": "4 As (2 at 2.62 and 2 at 2.73 Å) [MgAs₄, with angles of 92, 100, 109 and 129°]", "As": "6 Mg (3 at 2.62 and 3 at 2.73 Å)"}, "shortest_distances_of_other_pairs_Å": {"Mg–Mg": 3.27}, "lowest_mixture_of_other_formulas": [{"formula": "Mg4As3", "space_group": "I-43d", "share_of_atoms": 0.7, "formation_energy_eV_per_atom": -0.583, "structure_is_by_analogy": true}, {"formula": "Mg2As", "space_group": "I4/mmm", "share_of_atoms": 0.3, "formation_energy_eV_per_atom": -0.535, "structure_is_by_analogy": true}], "energy_above_that_mixture_meV_per_atom": -157}, "measured": ["Measured on Mg3As2 (cubic, Ia-3): band gap 2.6 eV.", "Measured on Mg3As2 (phase not stated): density 3.15 g/cm³ (298 K).", "Measured on Mg3As2 (Mn2O3 type, Ia-3): density 3.138 g/cm³ (X-ray).", "Measured on Mg3As2 (cubic, Ia-3): formation enthalpy -421 kJ/mol.", "Measured on Mg3As2 (phase not stated): formation enthalpy -88.8 kcal/mol (298 K).", "Measured on Mg3As2 (Pn-3m): volume 22.70 Å³/atom (diffraction)."], "structure": {"cell": {"a": 6.82, "c": 16.783}, "sites": [["Mg", "18e", 0.277, 0, 0.25], ["As", "12c", 0, 0, 0.1326]], "relaxed_in": "r²SCAN", "before_relaxation": {"source": "a calculated one from the Open Quantum Materials Database", "space_group": "R-3c", "cell": {"a": 6.868, "c": 16.844}, "sites": [["Mg", "18e", 0.2758, 0, 0.25], ["As", "12c", 0, 0, 0.1317]]}}, "notes_on_the_results": {"notes": ["Through its 4 As, Mg shares edges with 4 Mg, and corners with 12 Mg (Mg–As–Mg 89 to 151°).", "The crystal lies 69 meV per atom above another structure of this formula, a measured one (COD 1011347) in space group Ia-3. That structure has a formation energy of −0.794 eV per atom and 23.7 Å³ per atom, and is listed with 40 atoms in its primitive cell. On its own mesh of k-points, that structure's gap is 1.8 eV in r²SCAN.", "No moments survive from a start with parallel spins.", "The band gap is direct, at Γ."]}, "run_times": {"relaxation_and_ground_state": ["The learned potential PET-MAD, first guess at the structure, which DFT may not use (10 atoms): 14 s on 4 vCPUs (AMD EPYC).", "r²SCAN single point, 2 runs (10 atoms): 10 s (50 k-points, spin-polarised) and 10 s (6×6×6 k-mesh) on 4 vCPUs (AMD EPYC).", "r²SCAN relaxation (10 atoms, 50 k-points, 5 steps): 11 s on 4 vCPUs (AMD EPYC).", "r²SCAN single point with band energies, 6 runs (10 atoms, 50 k-points): from 5 s (bands at 3 k-points) to 9 s (bands at 15 k-points) on 4 vCPUs (AMD EPYC), summing to 46 s.", "Together these used 6.1 vCPU-minutes."]}}